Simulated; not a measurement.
{"material": "AlB2", "structure_type": "space group P6/mmm", "space_group": "P6/mmm (191)", "method": "Plane-wave PAW DFT, on a perfect, fully ordered crystal. r²SCAN, PBEsol and RPBE each relaxed it at 0 K within its space group, and searched its primitive cell for a lower electronic or magnetic state. Each keeps its own lattice. The main method is r²SCAN, whose lattice and moments any further method takes, with no such search. Spin–orbit coupling is left out unless it's named. Each film or square line is a flawless single crystal at 295 K, with the bulk's bands, and with walls that are assumed to scatter every electron diffusely. Grain boundaries, liners, surface states and confinement are left out, so the narrowest widths only show that model's limit. It's solved in the relaxation-time approximation, in which each state takes the transport time of the nearest patch of the Fermi surface in the bulk's full Boltzmann solution for scattering by phonons. A mean is over 192 evenly spread orientations, as for long grains in series.", "lab_check": "This model passed its lab check on elemental metals' films. With diffuse faces the main method differed from 16 measured rises in resistivity of thin single-crystal films, of 6 elemental metals and nearly all from one laboratory, by 39% on average (12 too low), where our limit for passing is 50%, and gave about half of the one magnet's. It differed from 12 less certain values by a factor of 1.5 on average. An earlier study of this model missed a stricter limit on more films. Lines are unchecked. No compound has a firm check.", "conventional_cell_by_method": {"r²SCAN": {"a_A": 2.9937, "c_A": 3.2691}, "PBEsol": {"a_A": 2.9975, "c_A": 3.2646}, "RPBE": {"a_A": 3.0244, "c_A": 3.3153}}, "primitive_cell_in_r²SCAN": {"vectors_A": [[2.9937, 0.0, 0.0], [-1.4969, 2.5926, 0.0], [0.0, 0.0, 3.2691]], "fractional_sites": [["Al", 0.0, 0.0, 0.0], ["B", 0.3333, 0.6667, 0.5], ["B", 0.6667, 0.3333, 0.5]]}, "largest_difference_from_a_fuller_solution_on_the_Cartesian_axes_at_5_to_20_nm_percent": {"r²SCAN": 2.1, "PBEsol": 2.0, "RPBE": 2.1}, "widths_nm": [2, 3, 4, 5, 7, 10, 15, 20, 30, 50], "mean_resistivity_uohm_cm": {"r²SCAN": {"bulk": 3.88, "film": [22.8, 17.3, 14.4, 12.6, 10.3, 8.57, 7.09, 6.31, 5.49, 4.82], "line": [51.6, 36.0, 28.1, 23.4, 17.9, 13.7, 10.4, 8.77, 7.09, 5.74]}, "PBEsol": {"bulk": 3.53, "film": [21.6, 16.4, 13.6, 11.8, 9.73, 8.04, 6.62, 5.87, 5.09, 4.44], "line": [49.6, 34.6, 27.0, 22.4, 17.1, 13.0, 9.87, 8.26, 6.64, 5.34]}, "RPBE": {"bulk": 3.89, "film": [22.3, 17.0, 14.2, 12.4, 10.2, 8.46, 7.02, 6.25, 5.46, 4.8], "line": [50.4, 35.2, 27.5, 22.9, 17.5, 13.5, 10.3, 8.65, 7.01, 5.7]}}, "least_and_most_of_the_orientations_tried_in_r²SCAN_uohm_cm": {"film": {"5 nm": [8.47, 17.2], "10 nm": [6.46, 11.1], "20 nm": [5.12, 7.7]}, "line": {"5 nm": [16.7, 30.8], "10 nm": [10.7, 17.5], "20 nm": [7.22, 10.7]}}, "by_top_face_in_r²SCAN_uohm_cm": {"(0001), with the current along [11-20]": {"film": {"5 nm": 17.2, "10 nm": 11.1, "20 nm": 7.7}, "line": {"5 nm": 30.8, "10 nm": 17.5, "20 nm": 10.7}}, "(0001), with the current at right angles to [11-20]": {"film": {"5 nm": 17.2, "10 nm": 11.1, "20 nm": 7.7}, "line": {"5 nm": 26.7, "10 nm": 15.6, "20 nm": 9.84}}, "(10-10), with the current along [-12-10]": {"film": {"5 nm": 16.3, "10 nm": 10.5, "20 nm": 7.34}, "line": {"5 nm": 30.8, "10 nm": 17.5, "20 nm": 10.7}}, "(10-10), with the current at right angles to [-12-10]": {"film": {"5 nm": 10.7, "10 nm": 7.41, "20 nm": 5.46}, "line": {"5 nm": 17.0, "10 nm": 10.7, "20 nm": 7.22}}, "(11-20), with the current along [0001]": {"film": {"5 nm": 8.47, "10 nm": 6.46, "20 nm": 5.12}, "line": {"5 nm": 17.0, "10 nm": 10.7, "20 nm": 7.22}}, "(11-20), with the current at right angles to [0001]": {"film": {"5 nm": 8.88, "10 nm": 7.16, "20 nm": 5.96}, "line": {"5 nm": 26.7, "10 nm": 15.6, "20 nm": 9.84}}, "(10-11), with the current along [-12-10]": {"film": {"5 nm": 13.5, "10 nm": 9.32, "20 nm": 6.9}, "line": {"5 nm": 30.7, "10 nm": 17.4, "20 nm": 10.6}}, "(10-11), with the current at right angles to [-12-10]": {"film": {"5 nm": 9.47, "10 nm": 6.8, "20 nm": 5.29}, "line": {"5 nm": 16.9, "10 nm": 10.7, "20 nm": 7.29}}}, "mean_resistivity_of_a_10_nm_line": {"range_across_methods_as_percent_of_their_mean": 5.1, "over_copper's_in_the_same_functional": {"r²SCAN": 1.69, "PBEsol": 1.63, "RPBE": 1.55}}, "mean_resistivity_of_a_5_nm_line": {"range_across_methods_as_percent_of_their_mean": 4.4, "over_copper's_in_the_same_functional": {"r²SCAN": 1.61, "PBEsol": 1.56, "RPBE": 1.48}}, "run_times": ["r²SCAN relaxation of the crystal, with a search for lower electronic states, in the DFT code (3 atoms): 13 s on 32 vCPUs (AMD EPYC).", "PBEsol relaxation of the crystal, with a search for lower electronic states, in the DFT code (3 atoms): 26 s on 32 vCPUs (AMD EPYC).", "RPBE relaxation of the crystal, with a search for lower electronic states, in the DFT code (3 atoms): 14 s on 32 vCPUs (Intel Xeon).", "r²SCAN phonons and phonon-limited resistivity, in the DFT code (3 atoms): 131 s on 32 vCPUs (AMD EPYC).", "PBEsol phonons and phonon-limited resistivity, in the DFT code (3 atoms): 36 s on one H100.", "RPBE phonons and phonon-limited resistivity, in the DFT code (3 atoms): 34 s on one H100."]}